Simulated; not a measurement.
{"formula": "C2H9B3Cl2N4", "space_group": "P-1", "property": "refractive index and optical absorption", "method": {"name": "r²SCAN+rVV10 by independent particles, moved to HSE06's gap, without excitons, local fields, phonons or spin–orbit coupling", "program": "dft", "known_error": "In our tests on three crystals of molecules or rare-gas atoms the refractive index was 6 to 9% too high, partly because their relaxed cells are denser than the measured ones."}, "notes": ["The onsets rest on HSE06's gap, which is too narrow in such crystals, and leave out excitons, which lower a real edge and so take back much of that error, or reverse it. In our two tests, that gap lay 0.3 and 0.4 eV above the measured edge of absorption.", "Coordinates of k are in the reciprocal axes of the conventional cell.", "The remaining notes are on the crystal's structure and ground state.", "In a crystal of molecules, the gap in r²SCAN+rVV10 was typically 35 to 45% narrower than by G₀W₀ in our tests."], "structure": {"cell": {"a": 7.799, "b": 7.863, "c": 14.803, "alpha": 72.89, "beta": 76.83, "gamma": 91.53}, "sites": [["C", "2i", 0.0685, 0.2522, 0.1079], ["C", "2i", 0.1433, 0.3068, 0.935], ["C", "2i", 0.1328, 0.561, 0.5529], ["C", "2i", 0.1472, 0.6022, 0.7048], ["H", "2i", 0.0071, 0.3106, 0.9266], ["H", "2i", 0.0272, 0.6485, 0.5411], ["H", "2i", 0.0727, 0.7365, 0.8886], ["H", "2i", 0.0379, 0.6873, 0.7057], ["H", "2i", 0.079, 0.1647, 0.1781], ["H", "2i", 0.0692, 0.426, 0.5944], ["H", "2i", 0.114, 0.0298, 0.5595], ["H", "2i", 0.1313, 0.3851, 0.0981], ["H", "2i", 0.0897, 0.4636, 0.7419], ["H", "2i", 0.1872, 0.9409, 0.1959], ["H", "2i", 0.1932, 0.4428, 0.9279], ["H", "2i", 0.2084, 0.557, 0.4821], ["H", "2i", 0.2241, 0.2701, 0.8746], ["H", "2i", 0.2323, 0.6368, 0.7471], ["H", "2i", 0.2957, 0.0292, 0.891], ["H", "2i", 0.4453, 0.5734, 0.0739], ["H", "2i", 0.4384, 0.7001, 0.4168], ["H", "2i", 0.4628, 0.7737, 0.6862], ["B", "2i", 0.2233, 0.0209, 0.0411], ["B", "2i", 0.315, 0.7444, 0.1476], ["B", "2i", 0.3159, 0.1207, 0.4282], ["B", "2i", 0.3303, 0.1628, 0.5839], ["B", "2i", 0.3792, 0.7971, 0.9709], ["B", "2i", 0.4142, 0.7127, 0.562], ["N", "2i", 0.1507, 0.1862, 0.0287], ["N", "2i", 0.2326, 0.9037, 0.1359], ["N", "2i", 0.2352, 0.0972, 0.5277], ["N", "2i", 0.2436, 0.6211, 0.6059], ["N", "2i", 0.2983, 0.9569, 0.9593], ["N", "2i", 0.3859, 0.6877, 0.0649], ["N", "2i", 0.4848, 0.2137, 0.3846], ["N", "2i", 0.4985, 0.2579, 0.5401], ["Cl", "2i", 0.1988, 0.0281, 0.359], ["Cl", "2i", 0.2308, 0.1204, 0.7115], ["Cl", "2i", 0.3335, 0.6089, 0.265], ["Cl", "2i", 0.4749, 0.7285, 0.8662]], "relaxed_in": "r²SCAN+rVV10", "starting_structure": "a measured one from the Crystallography Open Database"}, "values": {"refractive_index_at_long_wavelengths": 1.64, "electronic_permittivity": 2.68, "refractive_index_at_589_nm": 1.66, "refractive_index_at_589_nm_by_polarisation": {"at 45° from b": 1.63, "at 43° from a": 1.64, "at 19° from c": 1.7}, "birefringence_at_long_wavelengths": 0.065, "birefringence_at_589_nm": 0.067, "abbe_number": 47, "onset_of_direct_absorption_at_1_per_μm_eV": 5.53, "onset_above_band_gap_eV": 0.11, "onset_of_direct_absorption_at_10_per_μm_eV": 6.29, "direct_absorption_at_589_nm_per_μm": 0, "efficiency_of_an_ideal_solar_cell_0.5_μm_thick_by_direct_absorption_percent": 0.0}, "ground_state": {"method": "r²SCAN+rVV10", "program": "dft", "energy_above_hull_meV_per_atom": 137, "magnetic_order": "none"}, "notes_on_the_results": {"notes": ["Every transition is moved up by 0.92 eV, which makes the least direct gap 5.50 eV, as in HSE06. The band gap in HSE06 is 5.42 eV, and without phonons nothing is absorbed between the two.", "The transition across r²SCAN+rVV10's least direct gap, at the zone-boundary point k = (0, 0.5, 0), is weak: its Kane energy 2|p|²/m is 0.12 eV, as a mean over polarisations. That is summed over the 2 transitions within about 0.03 eV of the lowest. The first transition at that point whose mean Kane energy is 1 eV or more lies 0.86 eV higher.", "Some polarisation reaches 1 per μm at 5.50 eV, and at 6.61 eV all of them do, a spread of 1.11 eV. The first polarisation lies at 23° from a and the last at 4° from c, 86° apart.", "Up to 12 eV, the mean ε₂, smoothed by 0.1 eV, has peaks of 1.5 at 6.7 eV and 3.2 at 7.8 eV.", "The remaining notes are on the crystal's structure and ground state.", "Its volume ends 7% smaller than in the measured structure from which it began. The calculation leaves out thermal and zero-point expansion."]}, "run_times": {"this_property": ["HSE06 single point with band energies (80 atoms, 9 k-points, bands at 8 k-points): 60 s on 32 vCPUs (Intel Xeon).", "r²SCAN+rVV10 single point with independent-particle optics (80 atoms, 24 k-points, 319 bands, k·p interpolation between the k-points): 43 s on 16 vCPUs (AMD EPYC).", "r²SCAN+rVV10 single point with independent-particle optics (80 atoms, 24 k-points, 1 k-point for the optics, 132 empty bands): 64 s on 16 vCPUs (Intel Xeon).", "Together these used 61 vCPU-minutes."]}}